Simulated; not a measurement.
{"formula": "C7H11N3O", "space_group": "P2_1/m", "property": "electric field gradients and quadrupole couplings", "method": {"name": "r²SCAN+rVV10", "program": "dft", "known_error": "In our tests on 74 crystals, 83 quadrupole couplings of various elements lay typically 10% from the measured ones, and within 25% four times in five, though small ones can be far off."}, "notes": ["The gradients are for atoms at rest. Vzz is the tensor's principal value of largest size. A coupling is the size of eQVzz/h, for the isotope's tabulated quadrupole moment Q (Stone, IAEA, INDC(NDS)-0833, 2021). A site's number counts its element's sites in the structure's order.", "Our tests had no ²H, and no ¹⁴N in a molecule. Where water or a CH₃, NH₃ or NH₄ group turns, a measured coupling is an average, and can be far smaller.", "The remaining notes are on the crystal's structure and ground state.", "In a crystal of molecules, the gap in r²SCAN+rVV10 was typically 35 to 45% narrower than by G₀W₀ in our tests."], "values": {"sites": {"C1": {"Vzz_1e21_V_per_m2": -2.56, "asymmetry": 0.5}, "C2": {"Vzz_1e21_V_per_m2": 4.14, "asymmetry": 0.0}, "C3": {"Vzz_1e21_V_per_m2": 3.84, "asymmetry": 0.09}, "C4": {"Vzz_1e21_V_per_m2": -2.51, "asymmetry": 0.03}, "C5": {"Vzz_1e21_V_per_m2": 1.1, "asymmetry": 0.43}, "C6": {"Vzz_1e21_V_per_m2": -2.98, "asymmetry": 0.04}, "C7": {"Vzz_1e21_V_per_m2": -2.82, "asymmetry": 0.26}, "H1": {"Vzz_1e21_V_per_m2": 2.66, "asymmetry": 0.09, "isotope": "2H", "quadrupole_coupling_size_MHz": 0.184, "highest_NQR_line_MHz": 0.142}, "H2": {"Vzz_1e21_V_per_m2": 2.35, "asymmetry": 0.13, "isotope": "2H", "quadrupole_coupling_size_MHz": 0.162, "highest_NQR_line_MHz": 0.127}, "H3": {"Vzz_1e21_V_per_m2": 2.68, "asymmetry": 0.03, "isotope": "2H", "quadrupole_coupling_size_MHz": 0.185, "highest_NQR_line_MHz": 0.14}, "H4": {"Vzz_1e21_V_per_m2": 2.64, "asymmetry": 0.09, "isotope": "2H", "quadrupole_coupling_size_MHz": 0.182, "highest_NQR_line_MHz": 0.141}, "H5": {"Vzz_1e21_V_per_m2": 2.64, "asymmetry": 0.11, "isotope": "2H", "quadrupole_coupling_size_MHz": 0.183, "highest_NQR_line_MHz": 0.142}, "H6": {"Vzz_1e21_V_per_m2": 2.69, "asymmetry": 0.07, "isotope": "2H", "quadrupole_coupling_size_MHz": 0.186, "highest_NQR_line_MHz": 0.143}, "H7": {"Vzz_1e21_V_per_m2": 2.7, "asymmetry": 0.07, "isotope": "2H", "quadrupole_coupling_size_MHz": 0.187, "highest_NQR_line_MHz": 0.143}, "H8": {"Vzz_1e21_V_per_m2": 2.79, "asymmetry": 0.03, "isotope": "2H", "quadrupole_coupling_size_MHz": 0.193, "highest_NQR_line_MHz": 0.146}, "O": {"Vzz_1e21_V_per_m2": 11.1, "asymmetry": 0.06, "isotope": "17O", "quadrupole_coupling_size_MHz": 6.84, "highest_NQR_line_MHz": 2.05}, "N1": {"Vzz_1e21_V_per_m2": -4.32, "asymmetry": 0.03, "Vzz_axis": "along b", "isotope": "14N", "quadrupole_coupling_size_MHz": 2.13, "highest_NQR_line_MHz": 1.62}, "N2": {"Vzz_1e21_V_per_m2": -4.2, "asymmetry": 0.03, "Vzz_axis": "along b", "isotope": "14N", "quadrupole_coupling_size_MHz": 2.08, "highest_NQR_line_MHz": 1.57}, "N3": {"Vzz_1e21_V_per_m2": -1.23, "asymmetry": 0.12, "Vzz_axis": "along c (towards a neighbouring C)", "isotope": "14N", "quadrupole_coupling_size_MHz": 0.609, "highest_NQR_line_MHz": 0.474}}}, "structure": {"cell": {"a": 7.537, "b": 6.16, "c": 8.507, "beta": 106.72}, "sites": [["C", "2e", 0.0014, 0.25, 0.1328], ["C", "2e", 0.1865, 0.25, 0.5744], ["C", "2e", 0.28, 0.25, 0.0257], ["C", "2e", 0.276, 0.25, 0.3175], ["C", "2e", 0.4885, 0.25, 0.092], ["C", "2e", 0.6941, 0.25, 0.6499], ["C", "2e", 0.9743, 0.25, 0.2846], ["H", "2e", 0.0547, 0.25, 0.603], ["H", "2e", 0.4248, 0.25, 0.3765], ["H", "2e", 0.548, 0.25, -0.0106], ["H", "2e", 0.8516, 0.25, 0.3263], ["H", "2e", 0.9048, 0.25, 0.0108], ["H", "4f", 0.2306, 0.1064, 0.9505], ["H", "4f", 0.2656, 0.1041, 0.6219], ["H", "4f", 0.4636, 0.6063, 0.8327], ["O", "2e", 0.6912, 0.25, 0.792], ["N", "2e", 0.1469, 0.25, 0.3966], ["N", "2e", 0.1901, 0.25, 0.157], ["N", "2e", 0.6964, 0.25, 0.5106]], "relaxed_in": "r²SCAN+rVV10", "starting_structure": "a measured one from the Crystallography Open Database"}, "ground_state": {"method": "r²SCAN+rVV10", "program": "dft", "energy_above_hull_meV_per_atom": 182, "magnetic_order": "none"}, "notes_on_the_results": {"notes": ["By Löwdin's projections, N1's p orbital along the axis of Vzz holds 1.42 electrons, and the two across it 1.19 each on average; N2's p orbital along the axis of Vzz holds 1.43 electrons, and the two across it 1.20 each on average; N3's p orbital along the axis of Vzz holds 1.42 electrons, and the two across it 1.32 each on average. These counts move charge from anions to cations, so they compare only between sites with like neighbours, and to about 0.03 electron. In our tests such counts followed large changes of a gradient, but not always those of about 10%.", "The remaining notes are on the crystal's structure and ground state.", "Its volume ends 5% smaller than in the measured structure from which it began. The calculation leaves out thermal and zero-point expansion."]}, "run_times": {"this_property": ["r²SCAN+rVV10 single point with electric field gradients (44 atoms, 100 k-points): 11 s on 16 vCPUs (AMD EPYC).", "r²SCAN+rVV10 single point (44 atoms, 100 k-points): 9 s on 16 vCPUs (AMD EPYC).", "Together these used 5.3 vCPU-minutes."]}}